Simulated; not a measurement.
{"formula": "ZnGe14Si17", "space_group": "Pm", "property": "orbital make-up of the electronic states", "method": {"name": "r²SCAN, with Löwdin's projections of the states", "program": "our DFT code", "known_error": "In our tests on 61 crystals, our DFT code and VASP agreed within 0.05 eV on a centre and 1 point on a share nine times in ten, but another choice of orbitals often changes a share by 10 to 60% of itself, and typically moves a centre by 0.1 eV, or by 0.3 for an early metal's d and 0.7 for a metal's p."}, "notes": ["Our DFT code projects the states on free atoms' orbitals, made orthogonal by Löwdin's method, and our own script averages over energy, so counts and shares are approximate.", "A shell's centre is the mean energy of the middle 80% of its filled states, over all its element's atoms, and its marks are the means around their 10% and 90% points. Its count includes its share of the bonds, so a formally empty shell has one too.", "In our tests against measurement (in arXiv:1505.05245 and arXiv:2007.11150), r²SCAN put the d states of Zn and Cd 1.6 to 3.2 eV too high.", "Energies are from the Fermi level, and states are counted down to −17 eV. A shell may have gaps between its marks, so its centre is a mean and needn't be a level. Weight in a distant band can pull a mark far out, and the centre too.", "Densities of states are of both spins, and are converged to about 5%, except beside narrow peaks and in dips. Those at the Fermi level are averaged over about 0.1 eV, so beside a steep edge they take in its tail.", "The rest of the states lies in shells that aren't named, such as most elements' outer s, or in no orbital, as between the atoms. Most metals' empty p shells aren't projected on, so their neighbours' counts and shares take in part of that weight."], "structure": {"cell": {"a": 5.552, "b": 3.902, "c": 31.428, "beta": 90.04}, "sites": [["Zn", "1a", -0.0014, 0, -0.0004], ["Ge", "1a", 0.0101, 0, 0.8734], ["Ge", "1a", 0.0188, 0, 0.1267], ["Ge", "1a", 0.0219, 0, 0.3772], ["Ge", "1a", 0.7725, 0, 0.3127], ["Ge", "1a", 0.774, 0, 0.5631], ["Ge", "1b", 0.2617, 0.5, 0.2489], ["Ge", "1b", 0.2628, 0.5, 0.4989], ["Ge", "1b", 0.2639, 0.5, 0.7474], ["Ge", "1b", 0.2719, 0.5, 0.8749], ["Ge", "1b", 0.2768, 0.5, 0.9995], ["Ge", "1b", 0.5111, 0.5, 0.3134], ["Ge", "1b", 0.5116, 0.5, 0.5634], ["Ge", "1b", 0.5246, 0.5, 0.0644], ["Ge", "1b", 0.5226, 0.5, 0.8108], ["Si", "1a", 0.0118, 0, 0.7477], ["Si", "1a", 0.0107, 0, 0.2491], ["Si", "1a", 0.0119, 0, 0.4994], ["Si", "1a", 0.0213, 0, 0.6261], ["Si", "1a", 0.7643, 0, 0.9359], ["Si", "1a", 0.7617, 0, 0.1886], ["Si", "1a", 0.7633, 0, 0.4386], ["Si", "1a", 0.7649, 0, 0.6863], ["Si", "1a", 0.7733, 0, 0.0639], ["Si", "1a", 0.7732, 0, 0.8095], ["Si", "1b", 0.2643, 0.5, 0.626], ["Si", "1b", 0.2695, 0.5, 0.1266], ["Si", "1b", 0.2727, 0.5, 0.3769], ["Si", "1b", 0.5199, 0.5, 0.1872], ["Si", "1b", 0.5211, 0.5, 0.6858], ["Si", "1b", 0.5216, 0.5, 0.4375], ["Si", "1b", 0.5272, 0.5, 0.937]], "relaxed_in": "r²SCAN", "starting_structure": "a calculated one from the Open Quantum Materials Database"}, "values": {"filled_shells": {"Zn 3d": {"electrons_per_atom": 9.9, "centre_eV": -6.89, "lower_mark_eV": -7.3, "upper_mark_eV": -6.5}, "Ge 4s": {"electrons_per_atom": 1.3, "centre_eV": -9.11, "lower_mark_eV": -11.7, "upper_mark_eV": -4.7}, "Ge 4p": {"electrons_per_atom": 2.8, "centre_eV": -3.49, "lower_mark_eV": -8.7, "upper_mark_eV": -1.1}, "Si 3p": {"electrons_per_atom": 2.8, "centre_eV": -3.69, "lower_mark_eV": -8.8, "upper_mark_eV": -1.2}}, "states_at_the_fermi_level_per_eV_per_atom": 0.13, "mean_states_per_eV_per_atom_in_ranges_from_the_fermi_level": {"−1.5 to 0 eV": 0.29, "−0.3 to 0 eV": 0.17, "0 to 0.3 eV": 0.1, "0 to 1.5 eV": 0.099}, "shares_at_the_fermi_level_percent": {"Si 3p": 44, "Ge 4p": 42, "Ge 4s": 3, "Zn 3d": 1, "the rest": 9}, "states_at_the_fermi_level_per_eV_per_atom_of_its_element": {"Zn 3d": 0.043, "Ge 4s": 0.01, "Ge 4p": 0.12, "Si 3p": 0.11}}, "ground_state": {"method": "r²SCAN", "program": "our DFT code", "energy_above_hull_meV_per_atom": 52, "magnetic_order": "none"}, "notes_on_the_results": {"notes": ["Within 1.5 eV of the Fermi level the density of states, per eV and atom and averaged over about 0.1 eV, is highest (0.52) at the lower end of that range. Within 1.5 eV of the Fermi level it is lowest (0.019) at +0.70 eV."]}, "run_times": {"this_property": ["Our DFT code, r²SCAN single point with density of states (32 atoms, 189 k-points, 612-point k-mesh for the density of states): 7.0 min on 16 vCPUs (AMD EPYC)."]}}